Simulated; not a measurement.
{"formula": "KMnCl3", "space_group": "Pnma", "property": "Bader charges", "method": {"name": "r²SCAN+U (U = 1.7 eV on Mn), with Bader's analysis of the density", "program": "our DFT code", "known_error": "In our tests on over 100 crystals, our DFT code's and VASP's mean charges of an element differed by 0.01 e in the median, and by about 0.3 e at most, in perchlorates, where our DFT code's match a calculation with all the electrons."}, "notes": ["A Bader charge is not an oxidation state: in a salt it's usually smaller, and in an alloy it also counts how the atoms share the space.", "Our own script averages the atoms' charges, and gives any maximum of the density on a bond between two like atoms of a non-metal or metalloid to those atoms.", "The remaining notes are on the crystal's structure and ground state.", "In our tests on five chlorides and bromides, the gap in r²SCAN with a U was up to 1.5 eV too narrow.", "r²SCAN+U can choose the wrong magnetic order, or give one to a crystal that really has none."], "caution": "The crystal's structure or ground state is in some doubt; see the notes after the results.", "values": {"mean_charges_e": {"K": 0.87, "Mn": 1.46, "Cl": -0.77}, "mean_basin_volumes_Å3": {"K": 20.7, "Mn": 11.6, "Cl": 30.3}}, "structure": {"cell": {"a": 8.819, "b": 3.879, "c": 14.41}, "sites": [["K", "4c", 0.0654, 0.25, 0.1768], ["Mn", "4c", 0.3332, 0.25, 0.9457], ["Cl", "4c", 0.2173, 0.25, 0.7925], ["Cl", "4c", 0.328, 0.25, 0.5079], ["Cl", "4c", 0.4802, 0.25, 0.1002]], "relaxed_in": "r²SCAN+U (U = 1.7 eV on Mn)", "starting_structure": "a calculated one from the Materials Project"}, "ground_state": {"method": "r²SCAN+U", "program": "our DFT code", "energy_above_hull_meV_per_atom": 0, "magnetic_order": "antiferromagnetic", "kind_of_order_is_decided_in_this_method": false}, "notes_on_the_results": {"notes": ["The remaining notes are on the crystal's structure and ground state.", "The magnetic order is undecided, since the lowest states are too close to rank with confidence.", "The gap depends on the order: in r²SCAN+U and on the same k-points, another state, with a net moment of 5.0 μB per formula unit, has a gap that is 0.06 eV narrower."]}, "run_times": {"this_property": ["Our DFT code, r²SCAN+U single point with Bader charges (20 atoms, 84 k-points, spin-polarised): 37 s on 16 vCPUs (AMD EPYC)."]}}